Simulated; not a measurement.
{"formula": "CeB2C", "space_group": "R-3m", "property": "optical response and colour of a metal", "method": {"name": "r²SCAN", "program": "dft", "known_error": "In our tests on 21 metals, its reflectance near 633 nm missed the measured one by 4 percentage points in the median, but by 19 to 28 in copper, TiN and AuAl₂, and in an earlier test by 38 in VN."}, "notes": ["The spectrum is that of independent particles, without local fields or spin–orbit coupling. The free electrons' damping isn't calculated, but taken as 0.1 eV. The transitions between bands are smeared by 0.1 eV, and their lifetimes, which would smooth peaks and dips, are left out.", "A reflectance is a flat surface's at normal incidence, and the colour is that of its mirror reflection in daylight. They and ε are means over polarisations. The film is free-standing and has that mean ε, and the sunlight is AM1.5G. The sphere is far smaller than the wavelength, and a value for a range is a mean over photon energy. The dip is the lowest clear local minimum from 390 to 750 nm, and its place is only rough.", "These are the figures of the magnetic order that is given, and can change much with that order. The plasma energy and colour can be far off if the moments are false. Correlation, which makes the electrons of a narrow f band heavier, is left out, so the real plasma energies are probably lower. r²SCAN misplaces the f levels of Ce, so the transitions from or to them are unreliable.", "The lowest plasmon is taken as the first energy at which ε₁ rises through zero with an ε₂ under 2, or under 5 if that zero is sharp. The strongest peak of energy loss can lie far higher. Over 8 eV ε₁ often grazes zero, so the plasmon can be many eV wide, and another zero could have counted. Its energy hasn't been tested against measurement.", "The remaining notes are on the crystal's structure and ground state.", "r²SCAN leaves the 4f electron of trivalent Ce at the Fermi level, which can make an insulator a metal. A partly filled 4f shell has several states in r²SCAN, and a calculation can end in one that is up to 0.1 eV per atom above the lowest.", "r²SCAN can give a metal moments that are too large, or that the real one lacks, and can choose the wrong order."], "caution": "The crystal's structure or ground state is in some doubt; see the notes after the results.", "values": {"unscreened_plasma_energy_of_free_electrons_eV": 2.16, "least_unscreened_plasma_energy_over_polarisations_eV": 1.56, "polarisation_of_plasmon_and_onset": "across c", "lowest_plasmon_eV": 17.23, "interband_onset_eV": null, "reflectance_percent": {"450 nm": 44, "550 nm": 48, "633 nm": 45, "650 nm": 46}, "permittivity_at_633_nm": {"ε1": 4.4, "ε2": 15}, "dip_in_reflectance": {"wavelength_nm": 620, "reflectance_percent": 45}, "interband_ε2": {"0.5 eV": 34, "0.75 eV": 31, "1 eV": 24, "1.25 eV": 22, "1.5 eV": 20, "2 eV": 15, "3 eV": 8.7, "5 eV": 8.4}, "colour_CIELAB": {"L*": 74, "a*": -4, "b*": 3, "C*": 5}, "sunlight_absorbed_by_an_opaque_piece_percent": 51, "daylight_through_a_10_nm_film_percent": 28, "width_of_hyperbolic_range_eV": 0.0, "absorption_of_a_small_sphere_in_water_um2_per_um3": {"400 to 700 nm": 17, "700 to 1350 nm": 5.6}, "mean_interband_ε2_from_800_to_2500_nm": 26}, "structure": {"cell": {"a": 6.617, "c": 11.304}, "sites": [["Ce", "3a", 0, 0, 0], ["Ce", "6c", 0, 0, 0.3126], ["B", "18g", 0.2754, 0, 0.5], ["C", "9d", 0.5, 0, 0.5]], "relaxed_in": "r²SCAN", "starting_structure": "a measured one from the Crystallography Open Database"}, "ground_state": {"method": "r²SCAN", "program": "dft", "energy_above_hull_meV_per_atom": 0, "magnetic_order": "antiferromagnetic"}, "notes_on_the_results": {"notes": ["The free electrons' plasma energy is 2.16 eV (2.4 across c and 1.6 along c). The plasmon is given for light polarised across c, where the crystal conducts best. That polarisation's ε₁ first rises through zero at 0.49 eV, but with an ε₂ of 48 that is too damped to count as a plasmon. The lowest zero that is sharp, or has little loss, is the plasmon at 17.23 eV.", "For light polarised across c, the ε₂ of the transitions between bands is already over 1 at 0.3 eV, the lowest energy that is looked at, so no onset is given. A clear window, in which it stays under 1 just above the plasmon, is looked for only where the plasmon lies under 5 eV.", "At 633 nm, depending on the polarisation, it reflects 48% across c and 39% along c, a contrast of 10 points by the unrounded values.", "The absorption of a small sphere of it in water has no strong, clear peak between 0.5 and 5 eV, but rises to 49 μm² per μm³ by 5 eV. The sphere's plasmon needs ε₁ near −3.5 and a small ε₂.", "From 6.32 eV to 8 eV, the highest that is looked at, ε₁ is negative for one polarisation and positive for another, and that is the widest of several such stretches. But to count as hyperbolic it has to be larger in size than ε₂ in both, and no such range is 0.05 eV wide. Within that stretch it comes nearest at 7.32 eV, where ε is 0.92 + 4.8i across c and −0.77 + 6.0i along c.", "The remaining notes are on the crystal's structure and ground state.", "Learned potentials relaxed some other structures of this formula and put them higher, and DFT didn't calculate them, so one may still be lower."]}, "run_times": {"this_property": ["r²SCAN single point with independent-particle optics (24 atoms, 320 k-points, 164 empty bands, spin-polarised): 25 min on 16 vCPUs (AMD EPYC)."]}}